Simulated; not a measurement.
{"formula": "Cu3Al", "space_group": "Pm-3m", "property": "lattice thermal conductivity", "of": {"temperature_K": 300}, "method": {"name": "the phonons' Boltzmann equation with three-phonon, four-phonon and isotope scattering but none by electrons, and wave-like tunnelling between branches, on forces from r²SCAN", "program": "The DFT code, phono3py 4.13 and FourPhonon 1.3, with our own scripts for the force constants", "known_error": "In our test on six metals, against the lattice's part in published calculations that have the electrons' scattering, three came within 15% and three were about 2 to 4 times too high, and four carbides and nitrides that we checked for their high values were 4 to 9 times too high."}, "notes": ["The conductivity is the ordered model's. Scattering by disorder is left out, so the disordered alloy's may be several times lower, above all where it mixes unlike masses.", "The conductivity is a mean over directions, for the perfect lattice as it is at 0 K, whether or not that survives to this temperature.", "The force constants were fitted to the forces in 72 randomly displaced supercells, without the long-range forces of Born charges, which need a gap.", "In r²SCAN the crystal has no gap, or one of under 0.1 eV. Heat that electrons carry, which is most of a good metal's, is left out, and so is their scattering of phonons. In our test, InAs, InSb and black phosphorus, whose calculated gaps are under 0.1 eV, came within 13% of their measured conductivities. Cu, TiC and θ-TaN came within 15% of the lattice's part in published calculations that have that scattering, but W was 4 times as high. Al was about 2 to 3.5 times as high as published even without it. TiN, HfN, TaC and NbC, which were checked for their high values, were 4 to 9 times as high as published lattice parts.", "The strongest bonds set the cubic forces' share, which says little of a loosely held atom.", "The carriers' medians are weighted by the heat that each mode carries, and that of the free path needn't be the product of the other two. These medians follow whichever modes still carry the heat, so more scattering can raise them.", "Branches are counted from the lowest at each wavevector.", "The phonons' mesh has 3,375 wavevectors, and a listed mode's share of the heat is that of all its equivalent wavevectors together. The modes nearest Γ also stand for the longer waves that the mesh misses, so their shares, and those of the lowest frequencies, depend on the mesh.", "Tunnelling between branches is in the conductivity, and is left out of the shares of the heat and of the medians. Tunnelling isn't calculated again for any figure in grains, with one isotope or without four-phonon scattering.", "The grains' walls are taken to scatter every phonon.", "The heat capacity and the diffusivity too are the vibrations' alone.", "The supercells' electrons are smeared by 0.2 eV, which weakens any anomaly that comes from the Fermi surface.", "Wavevectors q are in the reciprocal axes of the conventional cell."], "structure": {"cell": {"a": 3.642}, "sites": [["Cu", "3c", 0, 0.5, 0.5], ["Al", "1a", 0, 0, 0]], "relaxed_in": "r²SCAN", "starting_structure": "an ordered model of a disordered alloy, made by putting other elements into a structure from the Materials Project or the Crystallography Open Database and relaxing it with the learned potential PET-OMat"}, "values": {"conductivity_W_per_m_K": 8.5, "isotopically_pure_conductivity_W_per_m_K": 8.6, "conductivity_in_100_nm_grains_W_per_m_K": 6.7, "lattice_thermal_diffusivity_mm2_per_s": 2.7, "isochoric_heat_capacity_MJ_per_m3_K": 3.18, "heat_carriers": {"median_free_path_nm": 17, "median_speed_km_per_s": 2.9, "median_lifetime_ps": 5.7, "percent_of_heat_capacity_that_carries_half_the_heat": 2.9}, "frequency_below_which_heat_is_carried_cm-1": {"50%": 93, "90%": 162}, "percent_of_heat_by_frequency_cm-1": {"0 to 40": 10, "40 to 60": 12, "60 to 80": 17, "80 to 100": 20, "100 to 120": 15, "120 to 140": 10, "140 to 160": 6, "160 to 180": 5, "180 to 200": 5, "over 200": 1}, "percent_of_heat_by_branch": {"1": 28, "2": 24, "3": 33, "4": 2, "5": 1, "6": 1, "7 to 12": 11}, "modes_that_carry_the_most_heat": [{"branch": 3, "at": "q = (1/15, 1/15, 0)", "equivalent_wavevectors": 12, "frequency_cm-1": 52, "speed_km_per_s": 5.7, "lifetime_ps": 21, "percent_of_heat": 4.0}, {"branch": 3, "at": "q = (1/15, 0, 0)", "equivalent_wavevectors": 6, "frequency_cm-1": 31, "speed_km_per_s": 5.0, "lifetime_ps": 40, "percent_of_heat": 3.4}, {"branch": 3, "at": "q = (2/15, 1/15, 0)", "equivalent_wavevectors": 24, "frequency_cm-1": 76, "speed_km_per_s": 5.2, "lifetime_ps": 12, "percent_of_heat": 3.1}, {"branch": 3, "at": "q = (2/15, 1/15, 1/15)", "equivalent_wavevectors": 24, "frequency_cm-1": 87, "speed_km_per_s": 5.1, "lifetime_ps": 9.3, "percent_of_heat": 2.2}, {"branch": 3, "at": "q = (1/5, 1/15, 0)", "equivalent_wavevectors": 24, "frequency_cm-1": 100, "speed_km_per_s": 4.6, "lifetime_ps": 11, "percent_of_heat": 1.9}, {"branch": 3, "at": "q = (1/5, 2/15, 1/15)", "equivalent_wavevectors": 48, "frequency_cm-1": 122, "speed_km_per_s": 3.9, "lifetime_ps": 7.0, "percent_of_heat": 1.8}, {"branch": 3, "at": "q = (2/15, 2/15, 1/15)", "equivalent_wavevectors": 24, "frequency_cm-1": 104, "speed_km_per_s": 4.6, "lifetime_ps": 9.0, "percent_of_heat": 1.6}, {"branch": 1, "at": "q = (2/15, 1/15, 0)", "equivalent_wavevectors": 24, "frequency_cm-1": 32, "speed_km_per_s": 4.3, "lifetime_ps": 9.1, "percent_of_heat": 1.6}], "heat_capacity_weighted_anharmonic_linewidth_percent_of_frequency": 2.3, "cubic_forces_at_classical_thermal_displacements_percent_of_harmonic": 18, "four_phonon_percent_of_heat_carrying_phonons_scattering": 12, "tunnelling_percent_of_conductivity": 2}, "ground_state": {"method": "r²SCAN", "program": "dft", "energy_above_hull_meV_per_atom": 11, "magnetic_order": "none"}, "notes_on_the_results": {"notes": ["The conductivity would be 16% higher without four-phonon scattering, and 4% lower in the relaxation-time approximation.", "Our own correction for the longest sound waves, which phono3py's mesh samples poorly, gives 5% of the conductivity.", "A separate calculation of its harmonic spectrum, by frozen waves, found no imaginary mode at its own wavevectors.", "The remaining notes are on the crystal's structure and ground state.", "The crystal lies 11 meV per atom above another structure of this formula, one from the Materials Project in space group Pmmn."]}, "run_times": {"this_property": ["Drawing of randomly displaced supercells: 1 s on 4 vCPUs (Intel Xeon).", "r²SCAN single point, 64 runs: from 11 s (16 atoms, 105 k-points) to 62 s (32 atoms, 150 k-points) on 16 vCPUs (AMD EPYC), summing to 23 min.", "r²SCAN single point, 12 runs: from 18 s (16 atoms, 84 k-points) to 28 s (20 atoms, 60 k-points) on 4 vCPUs (AMD EPYC), summing to 4.6 min.", "phono3py and FourPhonon, phonon Boltzmann transport with three-phonon scattering and randomly sampled four-phonon processes, after a fit of force constants to given forces (4 atoms, 3,375 three-phonon q-points): 84 s on 16 vCPUs (Intel Xeon).", "Together these used 6.8 vCPU-hours."]}}